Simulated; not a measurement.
{"material": "amorphous Ga₂₄Sb₉Se₆₇", "family": "selector and phase-change alloys", "design": {"base": "Se", "second": "Sb", "second_percent": 9, "third": "Ga", "third_percent": 24, "fourth": null, "fourth_percent": 0}, "nominal_atomic_percent": {"Ga": 24.0, "Sb": 9.0, "Se": 67.0}, "method": "One cell of this glass. A learned potential (a NEP) made a melt of about 100 atoms at 1400 K. The DFT code then cooled it on r²SCAN+rVV10's own forces, from 1200 to 300 K at 14 K/ps under 0.3 GPa, at Γ, with large-core PAW datasets, a cutoff of 300 eV, a smearing of 0.15 eV, steps of 10 fs and a loose convergence of the electrons. It then relaxed the atoms and the volume at 0 K, with its usual datasets. One cell's values scatter about the glass's. The load was chosen to bring six trial glasses near their measured densities when a learned potential cooled them. So fast a quench leaves more disorder than a real glass has, and the composition may really crystallise or unmix. The DFT code calculated the cells in r²SCAN+rVV10 at Γ, without spin. A cell counts as relaxed if no force is over 0.15 eV/Å. A learned potential proposes how the ions follow a strain or a field, and directions in which it slides are pinned. That can leave one cell's modulus a fifth too high. The moduli are Voigt's averages, an upper bound. Neighbours are counted within 0.4 Å of the sum of their covalent radii but not across four-membered rings, and their means are over the atoms. The mean bond length averages each kind of bond's median. The formation energy is from the elements' crystals, in the same build and at the same cutoff but on their own k-meshes, with no correction. The electrons' responses are plain r²SCAN's. ε∞ and the Born charges are by perturbation theory, on a shifted 2×2×2 mesh. The spectrum is the DFT code's, of independent electrons on a 2×2×2 mesh, with the empty bands raised by HSE06's shift. Tauc's line is fitted where α is 100,000 to 400,000 per cm. The index is at 1550 nm, from that spectrum alone. The index leaves out the defects' absorption, below the Tauc gap or under 0.25 eV in r²SCAN. From that cut up to the foot of the range of Tauc's fit, or to 0.2 eV above the cut if that is higher, ε₂ is capped by a curve of Tauc's form, (1 − cut/E)², which is scaled to meet the spectrum there, so that ε₂ falls to zero with no step. That shape is a choice. The cut, and the share of ε₂ that the cap keeps, are the whole glass's. A nearly gapless cell's index can be a fifth from the others'. In plain r²SCAN this cell's gap is 0.42 eV at Γ, but 0.34 eV on the spectrum's mesh, so a gap at Γ overstates its band gap.", "check_against_measurements": "None of these values has been checked against measurements.", "atoms_in_the_cell": {"Ga": 25, "Sb": 9, "Se": 69}, "density_g_per_cm3": 4.628, "youngs_modulus_gpa": null, "mean_coordination": 2.854, "mean_bond_length_angstrom": 2.469, "formation_energy_ev_per_atom": -0.364, "static_dielectric_constant": 16.347, "refractive_index": 2.65, "tauc_gap_ev": 1.814, "bulk_modulus_gpa": null, "shear_modulus_gpa": null, "electronic_dielectric_constant": 8.263, "hse06_gap_between_levels_at_gamma_ev": 0.703, "failures": [], "structure_relaxed_by_dft": {"cubic_cell_side_angstrom": 14.381, "positions_angstrom": {"Ga": [[12.381, 0.712, 13.724], [11.345, 13.115, 4.57], [6.098, 13.005, 13.931], [5.13, 9.36, 10.249], [9.183, 2.261, 0.497], [1.019, 8.323, 4.203], [8.188, 1.53, 11.276], [12.556, 3.527, 8.151], [1.19, 4.955, 5.404], [7.27, 8.01, 8.466], [11.14, 8.791, 12.419], [11.104, 9.704, 8.924], [3.421, 11.324, 11.822], [1.942, 4.116, 8.942], [2.79, 4.713, 12.142], [9.941, 10.415, 4.529], [13.245, 1.641, 5.379], [5.241, 5.415, 4.726], [7.131, 12.571, 11.194], [6.074, 2.823, 2.978], [6.612, 1.282, 5.756], [0.627, 1.774, 0.798], [10.06, 8.464, 1.508], [13.623, 2.714, 11.492], [8.494, 5.392, 11.673]], "Sb": [[0.739, 12.65, 6.812], [13.573, 8.339, 0.673], [1.297, 14.127, 12.395], [8.054, 6.902, 3.245], [1.831, 10.629, 1.785], [5.297, 4.583, 9.738], [3.971, 13.604, 2.748], [3.467, 10.445, 5.847], [2.412, 4.582, 1.725]], "Se": [[10.53, 6.303, 0.383], [5.152, 11.804, 10.085], [10.851, 4.431, 6.726], [1.042, 2.61, 4.546], [2.888, 11.861, 7.983], [13.996, 8.278, 10.382], [7.367, 8.44, 10.854], [10.473, 8.068, 3.903], [8.072, 14.094, 4.746], [6.387, 0.59, 8.162], [9.987, 0.061, 6.119], [9.915, 3.838, 2.077], [3.353, 5.71, 6.132], [1.223, 0.721, 7.68], [11.779, 3.6, 4.726], [10.222, 0.156, 0.062], [7.494, 5.689, 7.935], [6.194, 6.217, 11.758], [1.218, 12.015, 11.062], [12.138, 10.998, 5.702], [9.956, 0.17, 10.346], [7.676, 11.43, 13.175], [2.058, 12.357, 4.504], [4.58, 1.323, 4.345], [6.537, 13.743, 1.823], [8.601, 13.01, 9.299], [8.288, 10.692, 6.215], [9.228, 7.304, 13.038], [1.623, 2.822, 10.992], [9.252, 5.084, 9.41], [10.088, 12.052, 2.851], [5.577, 11.684, 3.073], [11.483, 9.945, 0.239], [13.938, 9.934, 2.946], [7.089, 3.641, 5.061], [3.7, 12.629, 13.821], [10.09, 2.158, 3.83], [7.716, 8.872, 1.622], [14.168, 3.159, 2.566], [5.145, 4.977, 2.299], [0.144, 4.957, 7.638], [14.233, 6.271, 3.981], [6.798, 1.904, 0.89], [11.824, 11.738, 7.92], [12.964, 7.237, 12.283], [9.262, 8.863, 7.366], [1.349, 9.095, 6.423], [6.349, 7.523, 5.034], [3.013, 8.576, 2.85], [3.537, 0.697, 8.432], [2.928, 2.278, 0.578], [12.457, 7.754, 8.702], [10.541, 10.564, 11.047], [14.312, 13.86, 0.428], [6.233, 0.355, 12.027], [3.004, 6.037, 10.048], [5.021, 3.81, 12.365], [7.573, 2.443, 9.029], [1.939, 5.954, 13.976], [3.556, 8.966, 11.923], [13.167, 0.304, 11.395], [5.023, 8.569, 8.005], [3.696, 3.011, 7.656], [13.362, 14.18, 3.956], [12.73, 1.194, 7.632], [13.236, 3.03, 13.892], [12.209, 4.194, 10.383], [0.846, 9.833, 13.863], [9.273, 3.269, 12.582]]}}, "notes_on_the_results": {"why_null": "Values of youngs_modulus_gpa, bulk_modulus_gpa and shear_modulus_gpa that aren't known to be sound are left out."}, "run_times": ["melt and quench on a learned NEP in LAMMPS, and an anneal on PET-MAD-S 1.6, of which only 4 hot melts are used here, 6 runs (97 to 103 atoms): 1,244 to 1,467 s each on 4 vCPUs (AMD EPYC).", "r²SCAN+rVV10 dynamics in the DFT code, for one of a quench's four stages, 16 runs (97 to 103 atoms): 209 to 265 s each on one H100.", "r²SCAN+rVV10 relaxation, 4 runs (97 to 103 atoms): 318 to 551 s each on 8 vCPUs (Intel Xeon).", "r²SCAN optical spectrum and HSE06 levels in the DFT code, 4 runs (97 to 103 atoms): 129 to 299 s each on 16 vCPUs (AMD EPYC, Intel Xeon).", "r²SCAN+rVV10 elastic constants in the DFT code, with the ions' moves proposed by the learned potential PET-MAD-S 1.6, 4 runs (97 to 103 atoms): 156 to 376 s each on 16 vCPUs (AMD EPYC, Intel Xeon).", "r²SCAN response to a field in the DFT code, 4 runs (97 to 103 atoms): 21 to 28 s each on one H100.", "r²SCAN+rVV10 force constants in the DFT code, along moves proposed by the learned potential PET-MAD-S 1.6, 4 runs (97 to 103 atoms): 114 to 216 s each on 16 vCPUs (AMD EPYC)."]}